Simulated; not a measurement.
{"formula": "Zr3CN2", "space_group": "Immm", "property": "orbital make-up of the electronic states", "method": {"name": "r²SCAN, with Löwdin's projections of the states", "program": "our DFT code", "known_error": "In our tests on 61 crystals, our DFT code and VASP agreed within 0.05 eV on a centre and 1 point on a share nine times in ten, but another choice of orbitals often changes a share by 10 to 60% of itself, and typically moves a centre by 0.1 eV, or by 0.3 for an early metal's d and 0.7 for a metal's p."}, "notes": ["Our DFT code projects the states on free atoms' orbitals, made orthogonal by Löwdin's method, and our own script averages over energy, so counts and shares are approximate.", "A shell's centre is the mean energy of the middle 80% of its filled states, over all its element's atoms, and its marks are the means around their 10% and 90% points. Its count includes its share of the bonds, so a formally empty shell has one too.", "What a shell has below the lowest energy that is counted, as in the 2s bands of N, O and F, is left out, so its count can be short.", "Energies are from the Fermi level, and states are counted down to −12 eV. A shell may have gaps between its marks, so its centre is a mean and needn't be a level. Weight in a distant band can pull a mark far out, and the centre too.", "Densities of states are of both spins, and are converged to about 5%, except beside narrow peaks and in dips. Those at the Fermi level are averaged over about 0.1 eV, so beside a steep edge they take in its tail.", "The rest of the states lies in shells that aren't named, such as most elements' outer s, or in no orbital, as between the atoms. Most metals' empty p shells aren't projected on, so their neighbours' counts and shares take in part of that weight."], "structure": {"cell": {"a": 3.273, "b": 4.622, "c": 9.837}, "sites": [["Zr", "2a", 0, 0, 0], ["Zr", "4i", 0, 0, 0.3359], ["C", "2d", 0.5, 0, 0.5], ["N", "4j", 0.5, 0, 0.1656]], "relaxed_in": "r²SCAN", "starting_structure": "a calculated one from the Alexandria database"}, "values": {"filled_shells": {"Zr 4d": {"electrons_per_atom": 2.5, "centre_eV": -4.14, "lower_mark_eV": -7.5, "upper_mark_eV": -0.8}, "C 2p": {"electrons_per_atom": 3.3, "centre_eV": -3.63, "lower_mark_eV": -5.3, "upper_mark_eV": -2.2}, "N 2p": {"electrons_per_atom": 4.2, "centre_eV": -4.97, "lower_mark_eV": -6.3, "upper_mark_eV": -3.2}}, "states_at_the_fermi_level_per_eV_per_atom": 0.28, "mean_states_per_eV_per_atom_in_ranges_from_the_fermi_level": {"−1.5 to 0 eV": 0.19, "−0.3 to 0 eV": 0.26, "0 to 0.3 eV": 0.29, "0 to 1.5 eV": 0.34}, "shares_at_the_fermi_level_percent": {"Zr 4d": 77, "N 2p": 13, "C 2p": 7, "the rest": 3}, "states_at_the_fermi_level_per_eV_per_atom_of_its_element": {"Zr 4d": 0.44, "C 2p": 0.11, "N 2p": 0.11}}, "ground_state": {"method": "r²SCAN", "program": "our DFT code", "energy_above_hull_meV_per_atom": 0, "magnetic_order": "none"}, "notes_on_the_results": {"notes": ["Within 1.5 eV of the Fermi level the density of states, per eV and atom and averaged over about 0.1 eV, is highest (0.42) at the upper end of that range. Within 1.5 eV of the Fermi level it is lowest (0.11) at the lower end of that range."]}, "run_times": {"this_property": ["Our DFT code, r²SCAN single point with density of states (6 atoms, 11×11×11 k-mesh, 21×21×21 k-mesh for the density of states): 18 s on 16 vCPUs (AMD EPYC)."]}}